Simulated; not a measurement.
{"formula": "MgPd6Au8", "space_group": "R-3", "property": "orbital make-up of the electronic states", "method": {"name": "r²SCAN, with Löwdin's projections of the states", "program": "our DFT code", "known_error": "In our tests on 61 crystals, our DFT code and VASP agreed within 0.05 eV on a centre and 1 point on a share nine times in ten, but another choice of orbitals often changes a share by 10 to 60% of itself, and typically moves a centre by 0.1 eV, or by 0.3 for an early metal's d and 0.7 for a metal's p."}, "notes": ["Our DFT code projects the states on free atoms' orbitals, made orthogonal by Löwdin's method, and our own script averages over energy, so counts and shares are approximate.", "A shell's centre is the mean energy of the middle 80% of its filled states, over all its element's atoms, and its marks are the means around their 10% and 90% points. Its count includes its share of the bonds, so a formally empty shell has one too.", "Energies are from the Fermi level, and states are counted down to −12 eV. A shell may have gaps between its marks, so its centre is a mean and needn't be a level. Weight in a distant band can pull a mark far out, and the centre too.", "Densities of states are of both spins, and are converged to about 5%, except beside narrow peaks and in dips. Those at the Fermi level are averaged over about 0.1 eV, so beside a steep edge they take in its tail.", "The rest of the states lies in shells that aren't named, such as most elements' outer s, or in no orbital, as between the atoms. Most metals' empty p shells aren't projected on, so their neighbours' counts and shares take in part of that weight.", "These states are calculated without spin–orbit coupling, which would split Au 5d."], "structure": {"cell": {"a": 7.128, "c": 17.1}, "sites": [["Mg", "3a", 0, 0, 0], ["Pd", "18f", 0.0196, 0.2582, 0.7063], ["Au", "6c", 0, 0, 0.4164], ["Au", "18f", 0.0488, 0.7949, 0.1326]], "relaxed_in": "r²SCAN", "starting_structure": "a calculated one from the Alexandria database"}, "values": {"filled_shells": {"Pd 4d": {"electrons_per_atom": 9.5, "centre_eV": -2.04, "lower_mark_eV": -4.5, "upper_mark_eV": -0.6}, "Au 5d": {"electrons_per_atom": 9.7, "centre_eV": -4.13, "lower_mark_eV": -5.9, "upper_mark_eV": -1.8}}, "states_at_the_fermi_level_per_eV_per_atom": 0.28, "mean_states_per_eV_per_atom_in_ranges_from_the_fermi_level": {"−1.5 to 0 eV": 1.35, "−0.3 to 0 eV": 0.44, "0 to 0.3 eV": 0.27, "0 to 1.5 eV": 0.28}, "shares_at_the_fermi_level_percent": {"Pd 4d": 47, "Au 5d": 15, "the rest": 38}, "states_at_the_fermi_level_per_eV_per_atom_of_its_element": {"Pd 4d": 0.33, "Au 5d": 0.079}}, "ground_state": {"method": "r²SCAN", "program": "our DFT code", "energy_above_hull_meV_per_atom": 92, "magnetic_order": "none"}, "notes_on_the_results": {"notes": ["Within 1.5 eV of the Fermi level the density of states, per eV and atom and averaged over about 0.1 eV, is highest (2.11) at −0.85 eV. Within 1.5 eV of the Fermi level it is lowest (0.25) at +0.10 eV."]}, "run_times": {"this_property": ["Our DFT code, r²SCAN single point with density of states (15 atoms, 6×6×6 k-mesh, 12×12×12 k-mesh for the density of states): 96 s on 16 vCPUs (Intel Xeon)."]}}